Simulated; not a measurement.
{"formula": "CoTiO3", "space_group": "R-3", "property": "the electronic permittivity and Born charges in a chosen functional, on the same structure", "method": {"name": "the electrons' response, starting from the crystal as relaxed in r²SCAN+U (U = 2.3 eV on Co and 1.4 eV on Ti)", "program": "our DFT code", "settings": {"functional": "pbesol"}, "in_general": "Perturbation theory in the chosen functional, with no U, gives the electrons' response to a uniform field, with local fields and exchange and correlation. The structure and magnetic order stay the ground state's, so a difference between functionals is the electrons' alone. Against about 20 crystals' measurements, the mean permittivity in PBEsol was typically 10% high, in r²SCAN 4% high and in HSE06 2% off, more at narrow gaps. Our DFT code, or in a repeat VASP, gives the permittivity and the Born charges, and our own scripts impose the crystal's symmetry and the charges' sum rule, and take square roots for the indices."}, "values": {"electronic_permittivity_in_PBEsol": null, "refractive_index_in_PBEsol": null, "birefringence_in_PBEsol": null}, "structure": {"cell": {"a": 5.08, "c": 13.897}, "sites": [["Co", "6c", 0, 0, 0.1432], ["Ti", "6c", 0, 0, 0.3546], ["O", "18f", 0.0183, 0.3719, 0.9208]], "relaxed_in": "r²SCAN+U (U = 2.3 eV on Co and 1.4 eV on Ti)", "starting_structure": "a measured one from the Crystallography Open Database"}, "notes_on_the_results": {"notes": ["Electronic permittivity: no result. In PBEsol this magnet came out with no gap, or almost none. Its states weren't searched in that functional, so that needn't be the lowest."]}, "run_times": {"this_calculation": ["Our DFT code, PBEsol single point (20 atoms, 81 k-points, spin-polarised): 14 s on 4 vCPUs (AMD EPYC)."]}}